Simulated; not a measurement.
{"formula": "Bi2MgF12", "space_group": "P-1", "property": "lattice thermal conductivity", "of": {"temperature_K": 600}, "method": {"name": "the phonons' Boltzmann equation with three-phonon, four-phonon and isotope scattering, and wave-like tunnelling between branches, on forces from r²SCAN+rVV10", "program": "The DFT code, phono3py 4.13 and FourPhonon 1.3, with our own scripts for the force constants", "known_error": "In our tests near 300 K, some in PBEsol, crystals that were too anharmonic for this method or had imaginary modes came out at 0.3 to 4 times the measured value."}, "notes": ["The crystal is taken as perfectly ordered, and any mixing of its elements on one kind of site, as in a solid solution, would usually lower the conductivity, and greatly if their masses differ widely.", "Wavevectors q are in the reciprocal axes of the conventional cell.", "The vibrations are calculated without spin–orbit coupling, which can shift them with such heavy atoms.", "The remaining notes are on the crystal's structure and ground state.", "The gap of a halide in r²SCAN+rVV10 is typically 25 to 35% too narrow, by our tests."], "caution": "Some of these results are doubtful; see the notes after them.", "values": {"conductivity_W_per_m_K": null}, "structure": {"cell": {"a": 4.993, "b": 5.431, "c": 8.578, "alpha": 74.06, "beta": 89.55, "gamma": 63.44}, "sites": [["Bi", "2i", 0.2657, 0.5171, 0.7271], ["Mg", "1a", 0, 0, 0], ["F", "2i", -0.0012, 0.7433, 0.8737], ["F", "2i", 0.0507, 0.2481, 0.4617], ["F", "2i", 0.0633, 0.2571, 0.8044], ["F", "2i", 0.4433, 0.7539, 0.0599], ["F", "2i", 0.4455, 0.7507, 0.3805], ["F", "2i", 0.4688, 0.759, 0.7126]], "relaxed_in": "r²SCAN+rVV10", "starting_structure": "a guess, made by putting other elements into another crystal's structure, and relaxing or resizing it with learned potentials"}, "ground_state": {"method": "r²SCAN+rVV10", "program": "dft", "energy_above_hull_meV_per_atom": 0, "magnetic_order": "none"}, "notes_on_the_results": {"notes": ["The conductivity isn't settled, since at 600 K the calculated widths of its phonons are on average 9.3% of their frequencies, and we trust this perturbation theory only up to 8%. Without four-phonon scattering, whose calculated rates are unsure once they are so high, the mean width would be 5.4%. The fitted force constants give no imaginary phonon.", "Much of the heat would pass by tunnelling between modes, which this method overestimates in a crystal of weakly bound layers, chains or molecules. The solution itself came to 0.97 W/(m K), as a mean over directions. That and the figures below may be far off, and count as no values. In our tests, crystals that were too anharmonic mostly came out at 0.4 to 0.9 times their measured conductivities, but CuI at 4 times. The force constants were fitted to the forces in 142 randomly displaced supercells, with Born charges found by perturbation theory with r²SCAN.", "By direction, the solution came to 1.01 W/(m K) along a, 1.10 along b and 0.84 along c, and its principal values are 0.80, 1.00 and 1.12. The lowest lies 5° from the normal to a and b. The lowest isn't settled, since much of it is tunnelling between modes, which this method overestimates across weakly bound layers or chains.", "The heat capacity is 2.98 MJ/(m³ K). In displacements as large as classical thermal motion's, the cubic forces are 27% of the harmonic ones. The strongest bonds set that figure, which says little of a loosely held atom. Over all the modes, most of which carry little heat, the phonons' widths are on average 9.3% of their frequencies, and would be 5.4% without four-phonon scattering. Four-phonon collisions make 23% of the scattering of those that carry the heat.", "Half of the heat is carried by phonons below 36 cm⁻¹, and nine tenths below 177, in a spectrum that reaches 620 and whose widest gap runs from 399 to 466. Half is carried by free paths of over 6.2 nm, in modes that hold 0.80% of the heat capacity. Half is carried by phonons that are faster than 1.7 km/s, and half by those that live longer than 3.0 ps. These medians follow whichever modes still carry the heat, so more scattering can raise them.", "By frequency, in steps of 50 cm⁻¹ from zero, the shares of the heat are 69, 15, 4, 4, 3 and 1%, with 4% above 300. By branch, counted from the lowest at each wavevector, the first 6 carry 26, 29, 22, 3, 2 and 2%, and the other 39 together 16%.", "These are the 8 modes with the largest shares of the heat on this mesh of 495 wavevectors, each with its number of equivalent wavevectors, its frequency, speed and lifetime, and their joint share: branch 3 at q = (0, 1/9, 0), ×2, 27 cm⁻¹, 3.2 km/s, 9.7 ps, 2.6%; branch 2 at q = (1/11, 1/9, 0), ×2, 14 cm⁻¹, 2.0 km/s, 20 ps, 2.2%; branch 3 at q = (1/11, 1/9, 0), ×2, 27 cm⁻¹, 3.3 km/s, 7.3 ps, 2.1%; branch 2 at q = (1/11, 0, 0), ×2, 15 cm⁻¹, 2.2 km/s, 18 ps, 2.0%; branch 3 at q = (1/11, 0, 0), ×2, 20 cm⁻¹, 3.0 km/s, 9.7 ps, 2.0%; branch 2 at q = (0, 1/9, 0), ×2, 16 cm⁻¹, 2.1 km/s, 14 ps, 1.5%; branch 1 at q = (1/11, 0, 0), ×2, 12 cm⁻¹, 2.0 km/s, 14 ps, 1.4%; branch 1 at q = (1/11, 1/9, 1/5), ×2, 19 cm⁻¹, 2.2 km/s, 10 ps, 1.3%. The modes nearest Γ also stand for the longer waves that the mesh misses, so their shares, and those of the lowest frequencies, depend on the mesh. The four-phonon rates are sampled at random, so the lifetime and share of a mode that is scattered mostly that way can be far off.", "It would be 22% higher without four-phonon scattering, the same with one isotope of each element, and the same by relaxation times, which treat every collision as resisting the flow. Tunnelling between modes gives 41% of it, or 0.40 W/(m K), which is left out of the shares of the heat above. Our own correction for the longest sound waves, which phono3py's mesh samples poorly, gives 8% of the conductivity. In grains of 100 nm, whose walls scatter every phonon, it is 0.92 W/(m K), or 95% as much. That includes 0.40 W/(m K) of tunnelling, which was calculated again with the walls' scattering added to the modes' widths. Of the heat in those grains, tunnelling aside, half is carried below 39 cm⁻¹ and nine tenths below 187, and the lowest three branches carry 74%. Tunnelling isn't calculated again for the mean values without four-phonon scattering and with one isotope of each element, but is held at 0.40 W/(m K).", "By the fitted force constants, the lowest optical mode at Γ is 67 cm⁻¹, with 71% of its kinetic energy on Bi and 29% on F; and the lowest mode of the waves that double the cell, at q = (0, 0, 1/2), is 27 cm⁻¹, moving the atoms mostly along b, with 65% of its kinetic energy on Bi and 31% on F. Under 40 cm⁻¹ the fit can be off by tens of cm⁻¹, and can hide a weak instability. A mode can be low because its atoms are heavy, so these shares needn't show which atom is held most loosely.", "At 600 K its phonons are strongly damped. Heat then also shifts their frequencies, which is left out, and can change the value by a third or more.", "A separate calculation of its harmonic spectrum, by frozen waves, found no imaginary mode at its own wavevectors.", "The remaining notes are on the crystal's structure and ground state.", "Learned potentials relaxed some other structures of this formula and put them higher, and DFT didn't calculate them, so one may still be lower."]}, "run_times": {"this_property": ["Drawing of randomly displaced supercells: 2 s on 4 vCPUs (AMD EPYC).", "r²SCAN+rVV10 single point, 132 runs: from 5 s (45 atoms, 2×2×2 k-mesh) to 17 s (75 atoms, 6 k-points) on 16 vCPUs (AMD EPYC), summing to 23 min.", "r²SCAN+rVV10 single point, 14 runs (45 atoms, 6 k-points): 17 to 21 s each on 4 vCPUs (AMD EPYC), summing to 4.6 min.", "r²SCAN DFPT permittivity and Born charges with their ground state (15 atoms, 60 k-points, further k-points of its own for the field's response): 26 s on 16 vCPUs (AMD EPYC).", "phono3py and FourPhonon, phonon Boltzmann transport with three-phonon scattering and randomly sampled four-phonon processes, after a fit of force constants to given forces (15 atoms, 495 three-phonon q-points): 8.8 min on 16 vCPUs (AMD EPYC).", "Together these used 9.0 vCPU-hours."]}}